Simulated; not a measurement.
{"formula": "KBe4P3", "space_group": "P4/mmm", "property": "orbital make-up of the electronic states", "method": {"name": "r²SCAN, with Löwdin's projections of the states", "program": "our DFT code", "known_error": "In our tests on 61 crystals, our DFT code and VASP agreed within 0.05 eV on a centre and 1 point on a share nine times in ten, but another choice of orbitals often changes a share by 10 to 60% of itself, and typically moves a centre by 0.1 eV, or by 0.3 for an early metal's d and 0.7 for a metal's p."}, "notes": ["Our DFT code projects the states on free atoms' orbitals, made orthogonal by Löwdin's method, and our own script averages over energy, so counts and shares are approximate.", "A shell's centre is the mean energy of the middle 80% of its filled states, over all its element's atoms, and its marks are the means around their 10% and 90% points. Its count includes its share of the bonds, so a formally empty shell has one too.", "Energies are from the valence-band top, and states are counted down to −17 eV. A shell may have gaps between its marks, so its centre is a mean and needn't be a level. Weight in a distant band can pull a mark far out, and the centre too.", "The shares of the highest filled and the lowest empty state are means over any states that are degenerate with them. Those within 0.3 eV can differ, since a flatter band nearby can outweigh that state."], "caution": "Some of these results are doubtful; see the notes after them.", "values": {"filled_shells": {"K 3p": {"electrons_per_atom": 6.0, "centre_eV": -14.37, "lower_mark_eV": -14.6, "upper_mark_eV": -14.2}, "P 3p": {"electrons_per_atom": 3.8, "centre_eV": -3.06, "lower_mark_eV": -6.0, "upper_mark_eV": -0.9}}, "shares_within_0.3_eV_of_the_valence_band_top_percent": {"P 3p": 91, "the rest": 9}, "shares_within_0.3_eV_of_the_conduction_band_bottom_percent": {"P 3p": 1, "the rest": 99}, "shares_of_the_highest_filled_state_percent": {"P 3p": 93, "the rest": 7}, "shares_of_the_lowest_empty_state_percent": {"the rest": 100}}, "structure": {"cell": {"a": 3.633, "c": 9.52}, "sites": [["K", "1a", 0, 0, 0], ["Be", "4i", 0, 0.5, 0.3522], ["P", "1b", 0, 0, 0.5], ["P", "2h", 0.5, 0.5, 0.2306]], "relaxed_in": "r²SCAN", "starting_structure": "a calculated one, made by putting other elements into a structure from the Materials Project or the Crystallography Open Database and relaxing it with the learned potential PET-OMat"}, "ground_state": {"method": "r²SCAN", "program": "our DFT code", "energy_above_hull_meV_per_atom": 0, "magnetic_order": "none"}, "notes_on_the_results": {"notes": ["The highest energy at which K 3p holds most of the states is −14.16 eV, and the next band begins 0.70 eV above that.", "The rest of the states lies in shells that aren't named, such as most elements' outer s, or in no orbital, as between the atoms. At the conduction-band bottom it is so large that the named shells are a poor description. Most metals' empty p shells aren't projected on, so their neighbours' counts and shares take in part of that weight.", "The remaining notes are on the crystal's structure and ground state.", "At its size, the gap in r²SCAN is typically 20 to 40% too narrow, by our tests, and can be under half the real one."]}, "run_times": {"this_property": ["Our DFT code, r²SCAN single point with density of states (8 atoms, 147 k-points, 1,350-point k-mesh for the density of states): 16 s on 4 vCPUs (Intel Xeon)."]}}